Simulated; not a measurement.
{"formula": "Pb5Bi2Po2S6", "space_group": "P-3m1", "property": "relaxed structure and formation energy", "method": {"name": "r²SCAN+rVV10", "program": "dft", "known_error": "On layered crystals in our tests, it missed measured formation enthalpies by 0.08 eV per atom and volumes by 1.9% on average."}, "notes": ["A learned potential took the relaxation's first steps, and DFT finished it. No distortion of lower symmetry was looked for, except any that an order of spins or orbitals brings, so the crystal may be unstable against one.", "The hull is built from a list of measured and predicted phases of these elements, in the same method. Most of those were relaxed by a learned potential and then loosely by DFT, which in a few left the potential's cell as it was.", "Without spin–orbit coupling, which lowers free atoms of Tl, Pb, Bi and Po, the cohesive energy is too high.", "The density takes Po's mass number as 209.", "A label such as Pb1 counts that element's sites, in the structure's order.", "Our list of phases has no other structure of this formula, so none was compared.", "Nearly all the compounds of Po from which the hull is built are copies of like elements' compounds, so a missing competing phase is likelier than usual.", "Polonium has no stable isotope, so this crystal is radioactive.", "Without spin–orbit coupling, the gap in r²SCAN+rVV10 of a compound of Pb, Bi or Po can be far wider than the real one, as it is in PbTe and Bi₂Te₃.", "With spin–orbit coupling a gap in r²SCAN+rVV10 is usually too narrow, so it needn't be nearer the real one than the gap without."], "caution": "Some of these results are doubtful; see the notes after them.", "values": {"formation_energy_eV_per_atom": -0.533, "energy_above_hull_meV_per_atom": 2, "cohesive_energy_eV_per_atom": 3.46, "band_gap_eV": 0.52, "gap_is_direct": true, "least_direct_gap_eV": 0.52, "density_g_per_cm3": 8.04, "volume_Å3_per_atom": 28.44, "magnetic_order": "none", "formation_energy_with_spin_orbit_eV_per_atom": -0.418, "band_gap_with_spin_orbit_eV": 0.0, "states_at_fermi_level_with_spin_orbit_per_eV_per_atom": null, "dimensions_of_bonding": 2, "is_polar": false, "nearest_neighbours_Å": {"Pb–S": 2.97, "Bi–S": 3.01, "Bi–Po": 3.09}, "neighbours": {"Pb1, Pb2 and Pb3": "6 S at 2.97 to 2.98 Å [PbS₆ octahedron]", "Bi": "3 S at 3.01 Å and 3 Po at 3.09 Å", "Po": "3 Bi at 3.09 Å", "S1 and S3": "6 Pb at 2.98 Å", "S2": "3 Pb at 2.97 Å and 3 Bi at 3.01 Å"}, "shortest_distances_of_other_pairs_Å": {"Po–Po": 3.98}, "lowest_mixture_of_other_formulas": [{"formula": "PbS", "space_group": "Fm-3m", "share_of_atoms": 0.533, "formation_energy_eV_per_atom": -0.671, "structure_is_from": "the Materials Project"}, {"formula": "PbBi2Po2S2", "space_group": "R-3m", "share_of_atoms": 0.467, "formation_energy_eV_per_atom": -0.38, "structure_is_by_analogy": true}], "energy_above_that_mixture_meV_per_atom": 2}, "structure": {"cell": {"a": 4.246, "c": 27.324}, "sites": [["Pb", "1a", 0, 0, 0], ["Pb", "2d", "1/3", "2/3", 0.1241], ["Pb", "2d", "1/3", "2/3", 0.7518], ["Bi", "2c", 0, 0, 0.3734], ["Po", "2d", "1/3", "2/3", 0.5575], ["S", "2c", 0, 0, 0.1861], ["S", "2d", "1/3", "2/3", 0.3097], ["S", "2d", "1/3", "2/3", 0.938]], "relaxed_in": "r²SCAN+rVV10", "before_relaxation": {"source": "a guess, made by putting other elements into another crystal's structure, with its cell estimated from like compounds, by learned potentials and a fit to DFT's volumes", "space_group": "P-3m1", "cell": {"a": 4.279, "c": 27.581}, "sites": [["Pb", "1a", 0, 0, 0], ["Pb", "2d", "1/3", "2/3", 0.1241], ["Pb", "2d", "1/3", "2/3", 0.752], ["Bi", "2c", 0, 0, 0.3723], ["Po", "2d", "1/3", "2/3", 0.5603], ["S", "2c", 0, 0, 0.1848], ["S", "2d", "1/3", "2/3", 0.3084], ["S", "2d", "1/3", "2/3", 0.9384]]}}, "notes_on_the_results": {"notes": ["The values with spin–orbit coupling rest on a further run, with no atom moved. All the others leave it out. In our tests on four compounds of Pb, formation energies lay 0.12 eV per atom below measured enthalpies on average without the coupling, and 0.03 below with it. Its states at the Fermi level have no value with spin–orbit coupling, since the mesh of k-points doesn't resolve so few.", "With a gap as narrow as this crystal's, r²SCAN+rVV10 can put the wrong valley lowest, as it does in Ge.", "Through their 6 S, Pb1 and Pb2 each share edges with 12 Pb, and corners with 6 Pb (Pb–S–Pb 180°). Through its 6 S, Pb3 shares edges with 9 Pb and 3 Bi, and corners with 3 Pb (Pb–S–Pb 180°) and 3 Bi. Through its 3 S, Bi shares edges with 3 Pb, and corners with 3 Pb and 6 Bi (Bi–S–Bi 90°). That count leaves out Po.", "The strongest bonds, judged by their lengths, form layers, and the shortest contact between those is Po–Po at 3.98 Å.", "The formation energy is relative to fcc Pb, rhombohedral Bi, simple cubic Po and orthorhombic S₈.", "The relaxed crystal is itself among the listed phases, one built by analogy with a form of Pb₅Bi₂Te₂S₆.", "No moments survive from a start with parallel spins.", "The band gap is direct, at A.", "With spin–orbit coupling it has no gap, as the valence and conduction bands touch."]}, "run_times": {"relaxation_and_ground_state": ["The learned potential PET-MAD, first guess at the structure, which DFT may not use (15 atoms): 8 s on 4 vCPUs (AMD EPYC).", "r²SCAN+rVV10 single point, 2 runs (15 atoms): 19 s (36 k-points) and 77 s (27 k-points, spin-polarised) on 4 vCPUs (Intel Xeon).", "r²SCAN+rVV10 relaxation, 2 runs (15 atoms): 38 s (144 k-points, 4 steps) and 2.7 min (98 k-points, 12 steps) on 16 vCPUs (Intel Xeon).", "r²SCAN+rVV10 single point with band energies, 2 runs (15 atoms, 144 k-points): 17 s (bands at 4 k-points) and 36 s (bands at 52 k-points) on 16 vCPUs (Intel Xeon).", "r²SCAN+rVV10+SOC single point with band energies (15 atoms, 36 k-points, bands at 8 k-points): 66 s on 16 vCPUs (Intel Xeon).", "r²SCAN+rVV10+SOC single point with density of states (15 atoms, 98 k-points, 784-point k-mesh for the density of states): 5.8 min on 16 vCPUs (Intel Xeon).", "Together these used 3.1 vCPU-hours."]}}